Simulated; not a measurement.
{"formula": "NbVO5", "space_group": "Pnma", "property": "Bader charges", "method": {"name": "r²SCAN, with Bader's analysis of the density", "program": "our DFT code", "known_error": "In our tests on over 100 crystals, our DFT code's and VASP's mean charges of an element differed by 0.01 e in the median, and by about 0.3 e at most, in perchlorates, where our DFT code's match a calculation with all the electrons."}, "notes": ["Sites are numbered by element in the order of the structure's list, and are given only where an element's atoms differ by 0.05 e or more.", "A Bader charge is not an oxidation state: in a salt it's usually smaller, and in an alloy it also counts how the atoms share the space.", "Our own script averages the atoms' charges, and gives any maximum of the density on a bond between two like atoms of a non-metal or metalloid to those atoms.", "The remaining notes are on the crystal's structure and ground state.", "In our tests on thirteen oxides of pentavalent V, the gap in r²SCAN was from 13% narrower than the measured one to 30% wider, and more often wider."], "values": {"mean_charges_e": {"Nb": 2.97, "V": 2.32, "O": -1.06}, "charges_of_unlike_sites_e": {"O1": -1.1, "O2": -1.06, "O3": -1.05, "O4": -1.04}, "mean_basin_volumes_Å3": {"Nb": 9.0, "V": 7.8, "O": 17.3}}, "structure": {"cell": {"a": 11.902, "b": 5.557, "c": 6.981}, "sites": [["Nb", "4c", 0.0588, 0.25, 0.1564], ["V", "4c", 0.346, 0.25, 0.9706], ["O", "4a", 0, 0, 0], ["O", "4c", 0.2045, 0.25, 0.0285], ["O", "4c", 0.4233, 0.25, 0.1776], ["O", "8d", 0.1237, 0.5011, 0.3426]], "relaxed_in": "r²SCAN", "starting_structure": "a calculated one from the Materials Cloud three-dimensional crystals database, as copied in the data set Massive Atomic Diversity"}, "ground_state": {"method": "r²SCAN", "program": "our DFT code", "energy_above_hull_meV_per_atom": 0, "magnetic_order": "none"}, "notes_on_the_results": {"notes": ["The basins leave out 11% of the cell, where the density is under 0.001 electrons per bohr³."]}, "run_times": {"this_property": ["Our DFT code, r²SCAN single point with Bader charges (28 atoms, 80 k-points): 21 s on 16 vCPUs (Intel Xeon)."]}}